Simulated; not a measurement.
{"formula": "Sr4AsNTe", "space_group": "Cmcm", "property": "Seebeck coefficient against doping and temperature", "of": {"carriers": "electrons"}, "method": {"name": "Boltzmann equation at a constant relaxation time, on r²SCAN's bands with spin–orbit coupling and without rVV10", "program": "The DFT code and BoltzTraP2 26.3.1", "known_error": "In our tests on 18 doped crystals with gaps under 1 eV in r²SCAN, it missed 76 measured coefficients by 24 μV/K in the median, and nine in ten by under 100. Our checks add no k-points between the lines that a note describes, so a value can occasionally be off by several times what they show, above all where many bands cross near an edge, as in a supercell."}, "notes": ["Each mass is that of one parabolic band with as many electrons and the same conductivity or Seebeck coefficient. Those are of the electrons alone, and count the undoped crystal's own among them.", "The values without an axis are for grains of all orientations side by side.", "While one sign of carrier conducts, the coefficient depends on how the relaxation time changes with energy, and not on its length. The second set of values has scattering in proportion to the density of states, which in doped crystals missed measurements by more, nearly always falling short, and sometimes had the wrong sign.", "The highest power factor is sought among the dopings of 10¹⁷ to 10²¹ per cm³ that give the coefficient the carriers' own sign, and leave the Fermi level within 0.5 eV of the gap.", "Doping only moves the Fermi level in the static crystal's bands, which is crude at 10²¹ per cm³. Phonon drag and polarons are left out, and whether the crystal can be so doped or so heated isn't calculated.", "The remaining notes are on the crystal's structure and ground state.", "Without spin–orbit coupling, a narrow gap in r²SCAN+rVV10 of a compound of Sb, Te, Hg or Tl can be too wide as well as too narrow."], "caution": "Some of these results are doubtful; see the notes after them.", "structure": {"cell": {"a": 7.087, "b": 16.415, "c": 7.089}, "sites": [["Sr", "4c", 0, 0.0802, 0.25], ["Sr", "4c", 0, 0.4059, 0.25], ["Sr", "8d", 0.25, 0.25, 0], ["As", "4c", 0, 0.8861, 0.25], ["N", "4c", 0, 0.2529, 0.25], ["Te", "4c", 0, 0.6067, 0.25]], "relaxed_in": "r²SCAN+rVV10", "starting_structure": "a calculated one from the Alexandria database"}, "values": {"net_doping_per_cm3": [1e+18, 1e+19, 1e+20, 1e+21], "seebeck_coefficient_microvolt_per_K": {"300 K": [-370, -183, -55, null], "600 K": [-458, -268, -105, null], "900 K": [-274, -315, -146, null]}, "seebeck_coefficient_with_scattering_by_density_of_states_microvolt_per_K": {"300 K": [-322, -140, -29, null], "600 K": [-408, -216, -61, null], "900 K": [-379, -262, -91, null]}, "seebeck_coefficient_by_axis_microvolt_per_K": {"a": {"300 K": [-369, -182, -55, null], "600 K": [-457, -267, -104, null], "900 K": [-259, -314, -146, null]}, "b": {"300 K": [-373, -187, -58, null], "600 K": [-464, -272, -106, null], "900 K": [-386, -318, -139, null]}, "c": {"300 K": [-369, -182, -55, null], "600 K": [-458, -267, -105, null], "900 K": [-255, -315, -147, null]}}, "conductivity_over_relaxation_time_1e18_per_ohm_m_s": {"300 K": [0.08, 0.79, 6.9, null], "600 K": [0.075, 0.74, 6.7, null], "900 K": [0.14, 0.7, 6.3, null]}, "conductivity_over_relaxation_time_by_axis_1e18_per_ohm_m_s": {"a": {"300 K": [0.1, 1.0, 8.8, null], "600 K": [0.097, 0.95, 8.5, null], "900 K": [0.18, 0.9, 8.1, null]}, "b": {"300 K": [0.033, 0.32, 3.1, null], "600 K": [0.032, 0.31, 2.9, null], "900 K": [0.053, 0.3, 2.8, null]}, "c": {"300 K": [0.1, 1.0, 8.8, null], "600 K": [0.096, 0.95, 8.5, null], "900 K": [0.18, 0.9, 8.1, null]}}, "undoped_seebeck_coefficient_microvolt_per_K": {"300 K": -298, "600 K": -157, "900 K": -108}, "undoped_seebeck_coefficient_with_scattering_by_density_of_states_microvolt_per_K": {"300 K": -882, "600 K": -510, "900 K": -364}, "undoped_seebeck_coefficient_by_axis_microvolt_per_K": {"a": {"300 K": -270, "600 K": -133, "900 K": -85}, "b": {"300 K": -410, "600 K": -354, "900 K": -314}, "c": {"300 K": -294, "600 K": -127, "900 K": -79}}, "undoped_conductivity_over_relaxation_time_1e18_per_ohm_m_s": {"300 K": 3.4e-06, "600 K": 0.0067, "900 K": 0.11}, "undoped_conductivity_over_relaxation_time_by_axis_1e18_per_ohm_m_s": {"a": {"300 K": 4.5e-06, "600 K": 0.0088, "900 K": 0.14}, "b": {"300 K": 1.3e-06, "600 K": 0.0024, "900 K": 0.037}, "c": {"300 K": 4.4e-06, "600 K": 0.0089, "900 K": 0.15}}, "undoped_carriers_of_each_sign_per_cm3": {"300 K": 27000000000000.0, "600 K": 5.8e+16, "900 K": 1e+18}, "fermi_level_above_the_conduction_band_bottom_eV": {"300 K": [-0.04, 0.03, 0.19, null], "600 K": [-0.15, -0.02, 0.17, null], "900 K": [-0.24, -0.09, 0.15, null]}, "conductivity_mass_in_electron_masses": {"300 K": [0.35, 0.36, 0.41, null], "600 K": [0.38, 0.38, 0.42, null], "900 K": [0.41, 0.41, 0.45, null]}, "seebeck_mass_in_electron_masses": {"300 K": [0.38, 0.38, 0.4, null], "600 K": [0.39, 0.39, 0.41, null], "900 K": [0.4, 0.4, 0.42, null]}, "highest_power_factor_over_relaxation_time_1e10_W_per_m_K2_s": {"300 K": 2.8, "600 K": 7.5, "900 K": 13}, "doping_at_that_power_factor_per_cm3": {"300 K": 2e+19, "600 K": 6e+19, "900 K": 1e+20}, "seebeck_coefficient_at_that_power_factor_microvolt_per_K": {"300 K": -134, "600 K": -136, "900 K": -138}, "gap_of_these_bands_eV": 0.67}, "ground_state": {"method": "r²SCAN+rVV10", "program": "dft", "energy_above_hull_meV_per_atom": 13, "magnetic_order": "none"}, "notes_on_the_results": {"notes": ["The undoped crystal's own electrons and holes change the coefficient by 10 μV/K or more up to 10¹⁸ per cm³ at 900 K, and the second set's often at heavier doping and lower temperature too. Those values hang on the gap, and on giving electrons and holes the same relaxation time. r²SCAN usually makes a gap too narrow. HSE06 gives these bands a gap of 1.13 eV.", "The bands have a gap of 0.67 eV, against a gap of 0.67 eV without spin–orbit coupling.", "Within 0.3 eV of their bottom, the conduction bands have minima at the zone-boundary point k = (0, 1, 0) (one valley). Here k is in the reciprocal axes of the conventional cell. Valleys with a barrier of under 15 meV between them count as one. Where two bands cross, the interpolation can make the crossing look like a valley.", "The sums count the calculated bands' states within 1.2 eV of the band edges, with BoltzTraP2's limit on the Fermi function's argument (fd._FD_XMAX) set to 60. For the second set, our script finds the mean squared velocity at each energy in bins of 0.005 meV, on up to eight randomly shifted k-meshes.", "BoltzTraP2 interpolated the bands from 242 k-points that symmetry leaves distinct, and misses further points near the edges by about 1 meV. The crystal's lattice planes lie up to 8.2 Å apart, so each k-point near a band edge was put on a line of 16 across the zone, at right angles to those planes. As a check, the sums were repeated with lines of half as many, and with a Fourier series that is smoother from one line to the next, each time with other random shifts. That changes the given tables of Seebeck coefficients and conductivities by 1% or less, with a coefficient's size taken as at least 86 μV/K and at most 500.", "The undoped values hang on the gap, and the coefficient above all on the assumption that electrons and holes have the same relaxation time. At 300 and 600 K they hold only for a perfect crystal, since a real one's defects can outnumber so few carriers.", "A null Seebeck coefficient at one doping is where the Fermi level would lie over 0.5 eV beyond the gap, which wasn't calculated."]}, "run_times": {"this_property": ["r²SCAN single point, 2 runs (14 atoms): 10 s (36 k-points) and 21 s (120 k-points) on 4 vCPUs (AMD EPYC).", "r²SCAN single point with band energies (14 atoms, 75 k-points, bands at 62 k-points): 12 s on 16 vCPUs (AMD EPYC).", "r²SCAN single point with band energies (14 atoms, 75 k-points, bands at 8 k-points): 20 s on 4 vCPUs (AMD EPYC).", "r²SCAN+SOC single point with band energies, 3 runs (14 atoms, 48 k-points): from 24 s (bands at 27 k-points) to 52 s (bands at 72 k-points) on 16 vCPUs (AMD EPYC), summing to 2.0 min.", "r²SCAN+SOC single point with band energies (14 atoms, 48 k-points, bands at 118 k-points): 2.6 min on 16 vCPUs (Intel Xeon).", "BoltzTraP2, band interpolation and Boltzmann transport, 3 runs (14 atoms, 9 bands): from 7 s (178 irreducible k-points) to 10 s (242 irreducible k-points) on 4 vCPUs (AMD EPYC), summing to 25 s.", "BoltzTraP2, band interpolation and search for valleys (14 atoms, 9 bands, 130 irreducible k-points): 3 s on 4 vCPUs (Intel Xeon).", "Together these used 82 vCPU-minutes."]}}